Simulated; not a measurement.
{"title": "an adsorbed Co atom taking Br from the terrace, and leaving as CoBr, on Co(0001) with 1 Br on the cell's terrace", "sort": "a metal adatom's uptake of a ligand, and its desorption", "process": "chemical etching, by neutral molecules or atoms in a vacuum, with no ions, light or solvent", "equation": "*Co + *Br → CoBr(g)", "notation": "A star marks an atom or group that is bound to the metal, and (g) one molecule in the gas. The adatom is written with every ligand that touches it, whether or not that also touches the terrace.", "surface": "Co(0001), with one Co adatom as *Co, and 1 further Br on the terrace in each cell (1.2 per nm²). A learned potential relaxed 240 arrangements, and DFT 3 of the lowest that have just those ligands on the adatom, a further Br near it and a whole terrace. The lowest that kept those ligands and the terrace in DFT is used, and another form may be lower.", "series": [{"series": "A metal's adatom takes a ligand from the terrace and desorbs (the element that it takes: Br; the atoms of that element that it already has: 0; its other ligands, which are O atoms: 0; the atoms of that element on the cell's terrace: 1)", "what_changes": "the metal and its face", "here": "Co on Co(0001)"}, {"series": "A metal's adatom takes a ligand from the terrace and desorbs (the metal and its face: Co on Co(0001); the atoms of that element that it already has: 0; its other ligands, which are O atoms: 0; the atoms of that element on the cell's terrace: 1)", "what_changes": "the element that it takes", "here": "Br"}, {"series": "A metal's adatom takes a ligand from the terrace and desorbs (the metal and its face: Co on Co(0001); the element that it takes: Br; its other ligands, which are O atoms: 0; the atoms of that element on the cell's terrace: 1)", "what_changes": "the atoms of that element that it already has", "here": 0}], "method": {"slab": "The slab was cut from the bulk crystal, with 4 atomic layers. The lowest 2 are held at the bulk's places. For this record DFT relaxed all but the 32 held atoms of the slab's 66 (Co₆₅Br), in a periodic cell of 9.85 by 9.85 Å at 120° (0.84 nm²) that is 22.5 Å high.", "dft": "Plane-wave PAW DFT, with a cutoff of 510 eV (around which the plane waves fade out), a 3×3 mesh of k-points shifted from Γ by 0.5 and 0.5 of a step, Gaussian smearing of 0.2 eV and a dipole correction. Each gas is one molecule in a box, at the same cutoff. Structures were converged on r²SCAN+rVV10's own forces, to 0.03 eV/Å unless a doubt says otherwise, by our optimiser, in which a learned potential only chooses the next point. Each energy is then a single point with a search for lower electronic states, magnetic ones included. That search keeps the metal's magnetic order.", "search": "Paths were searched with the potential PET-OMat (PET-OMat-S 1.0, learned from PBE with spin), with D3(BJ) added. From 2 choices of reacting atoms it relaxed 95 poses with the bonds half made, tried to climb from 2 of them to saddles, and drove the bonds from 10 other starts, and found 10 paths, repeats included. The choices were of these sorts: with Br pulled along the terrace; with Br pulled off the terrace. 3 of the lowest paths were then tried in DFT. The record gives the lowest, preferring those without side reactions. Each saddle has a negative curvature in DFT, and was followed down on both sides. A lower path, or another reaction altogether, may exist. Beside those counts, a second search from 22 new starts, with another learned potential, offered DFT one further path. Lastly, a learned potential tried 244 hops, turns and uptakes, in search of a lower route, with any minima that the terrace's symmetry or an exchange of like atoms relates taken as one. That gave none that DFT confirmed as clearly lower.", "zero_point_terms": "They are harmonic, from the vibrations of 8 atoms at and around the reacting bonds, with all the others held.", "warnings": "The optimiser's points go through the program's interface for dynamics, which can warn of a trajectory's energy whenever the search jumps to an unrelated structure. A real change of electronic state at a given structure shows against its single point, and is then listed as a doubt."}, "known_errors": ["This sort of step hasn't been checked against measurements. In a related check of 14 measured bonds of H, O, Cl and I atoms to metals, r²SCAN+rVV10 overbound by a mean 12% (28% in the four with a halogen), where RPBE erred by 5%.", "In 25 such steps whose site and path were searched again, from other seeds and harder, the barrier moved by a mean 0.09 eV (16%). It fell by 0.1 to 0.2 eV in four, and rose by 0.1 to 0.5 eV in six. ", "Energies are electronic ones, extrapolated to no smearing, with no zero-point, thermal or entropy terms and no spin–orbit coupling. They hold for this slab and coverage, and the slab's size wasn't varied for this case.", "The adatom stands for one that a step edge, an ion or earlier etching has supplied, and the cost of making it isn't included. Real metals often etch through a thicker reacted layer, or as dimers and trimers, which weren't calculated."], "doubts": ["The leaving molecule has an open shell, for which semilocal DFT without spin–orbit coupling is less sure. That bears only on the energies to the gas."], "reacting_bonds": {"mechanism_searched": "The adatom binds one more Br, which may also stay bound to the terrace. The path ends at the adsorbed CoBr, if that has a minimum, and the desorption is then given only as an energy.", "bonds_to_form": ["Co65–Br66"], "bonds_free_to_break_or_stay": ["Co51–Br66", "Co56–Br66"]}, "outcome": "One saddle was found on the path. The step's largest rise is from the surface before the step to the products apart. The path's end is barely a minimum, and would hardly last. At the path's end the new ligand is on 3 terrace atoms.", "values": [{"quantity": "barrier", "definition": "The energy of the saddle less that of the surface before the step.", "eV": {"r²SCAN+rVV10": 0.13, "RPBE": 0.25}, "zero_point_term_to_add_eV": {"r²SCAN+rVV10": -0.01}}, {"quantity": "reverse barrier", "definition": "The energy of the saddle less that of the path's end.", "eV": {"r²SCAN+rVV10": 0.01, "rev-vdW-DF2": 0.0, "RPBE": 0.02}, "agreement": "The slab's 2 methods with dispersion span 0.01 eV.", "zero_point_term_to_add_eV": {"r²SCAN+rVV10": 0.0}}, {"quantity": "largest rise", "definition": "Each method's own largest rise from one state to a later one, between the reactants and the products, among the states that it calculated. In r²SCAN+rVV10 it's from the surface before the step to the products apart.", "eV": {"r²SCAN+rVV10": 4.0, "rev-vdW-DF2": 4.01, "RPBE": 2.89}, "agreement": "The slab's 2 methods with dispersion span 0.01 eV, or 0% of r²SCAN+rVV10's value.", "zero_point_term_to_add_eV": {"r²SCAN+rVV10": -0.03}}, {"quantity": "reaction energy", "definition": "The energy of the products apart less that of the surface before the step. It's negative where the step releases energy. The surface after was relaxed from this path's end, and may not be in its lowest form.", "eV": {"r²SCAN+rVV10": 4.0, "rev-vdW-DF2": 4.01, "RPBE": 2.89}, "agreement": "The slab's 2 methods with dispersion agree on the sign, and span 0.01 eV, or 0% of r²SCAN+rVV10's value. RPBE, without dispersion, has the same sign as r²SCAN+rVV10.", "zero_point_term_to_add_eV": {"r²SCAN+rVV10": -0.03}}, {"quantity": "reaction energy before anything leaves", "definition": "The energy of the path's end less that of the surface before the step. The path's end may not be the adsorbed product's lowest form.", "eV": {"r²SCAN+rVV10": 0.12}, "zero_point_term_to_add_eV": {"r²SCAN+rVV10": -0.01}}, {"quantity": "desorption energy of what leaves", "definition": "The energy of the products apart less that of the path's end. It includes the surface's relaxation afterwards, and no barrier to it was searched for. The path's end may not be the adsorbed product's lowest form.", "eV": {"r²SCAN+rVV10": 3.88, "rev-vdW-DF2": 3.72, "RPBE": 2.66}, "agreement": "The slab's 2 methods with dispersion agree on the sign, and span 0.16 eV, or 4% of r²SCAN+rVV10's value. RPBE, without dispersion, has the same sign as r²SCAN+rVV10.", "zero_point_term_to_add_eV": {"r²SCAN+rVV10": -0.02}}], "rate_constants": {"about": "log₁₀ of rates in s⁻¹ over one saddle at one site, by harmonic transition-state theory. Each takes its method's energies, and r²SCAN+rVV10's quantum vibrations of the atoms that the zero-point terms cover, with those under 50 cm⁻¹ raised to that. The spread is that of the methods with dispersion. It isn't the whole error, since tunnelling, other paths, anharmonic motion and the other atoms' entropy are left out. None is given where a barrier is too low for the theory, or from a molecule that the method binds by under 3kT. They haven't been checked against measurements, and aren't rates of growth or etching.", "tables": [{"of": "From the surface before the step over the saddle. The products lie above this saddle, so the whole step can be far slower.", "rates": [{"celsius": 25, "log10_per_second": {"r²SCAN+rVV10": 10.4, "rev-vdW-DF2": 7.6, "RPBE": 8.3}, "spread_in_decades": 2.8}, {"celsius": 250, "log10_per_second": {"r²SCAN+rVV10": 11.3, "rev-vdW-DF2": 9.7, "RPBE": 10.1}, "spread_in_decades": 1.6}, {"celsius": 600, "log10_per_second": {"r²SCAN+rVV10": 11.8, "rev-vdW-DF2": 10.8, "RPBE": 11.1}, "spread_in_decades": 1.0}]}]}, "notes": ["A separate search found no form of the adsorbed product that lies more than 0.05 eV below the path's end in r²SCAN+rVV10."], "states": {"about": "All of these are r²SCAN+rVV10's, unless a key names another method. An atom's number is its place in the cell, and a bonded neighbour is any atom within about 1.3 times the sum of the covalent radii, which at a saddle can be a mere contact. Energies count from the surface before the step, with any arriving gas far away. An imaginary wavenumber is from DFT's curvature along a direction that the optimiser's model gave, so its size is a lower limit. Atoms' moments are Hirshfeld's. Where a molecule has no bound empty level, its LUMO is a state of its box. A d band's centre is taken from 10 eV below the Fermi level to 5 eV above. The dipole is the whole cell's, and is positive where its positive end is on top.", "in_order": [{"state": "the surface before the step", "is": "a minimum", "energy_eV": 0.0, "lengths_Å": {"Co65–Br66": 4.31, "Co51–Br66": 2.47, "Co56–Br66": 2.47}, "bonded_neighbours_Å": {"Co51": "9 Co at 2.42 to 2.57, Br66 2.47", "Co56": "9 Co at 2.42 to 2.57, Br66 2.47", "Co65": "Co59 2.25, Co54 2.25, Co58 2.27", "Br66": "Co51 2.47, Co56 2.47, Co55 2.51"}, "bader_charges_e": {"Co51": 0.09, "Co56": 0.09, "Co65": 0.11, "Br66": -0.48}, "moments_muB": {"cell": 117.53, "Co51": 1.79, "Co56": 1.79, "Co65": 2.32, "Br66": 0.09}, "work_function_eV": 4.47, "d_band_centres_from_the_fermi_level_eV": {"Co51": -1.83, "Co56": -1.83, "Co65": -2.12}, "cell's_moment_by_method_muB": {"r²SCAN+rVV10": 117.5, "rev-vdW-DF2": 108.5, "RPBE": 109.6}, "dipole_e_Å": 0.32}, {"state": "the path's start", "is": "a minimum", "energy_eV": 0.0, "lengths_Å": {"Co65–Br66": 4.32, "Co51–Br66": 2.47, "Co56–Br66": 2.47}}, {"state": "the saddle", "is": "a saddle", "energy_eV": 0.13, "lengths_Å": {"Co65–Br66": 2.96, "Co51–Br66": 2.54, "Co56–Br66": 2.54}, "angles_deg": {"Co51–Br66–Co65": 100, "Co56–Br66–Co65": 100}, "imaginary_wavenumber_per_cm": 37, "bonded_neighbours_Å": {"Co51": "9 Co at 2.43 to 2.53, Br66 2.54", "Co56": "9 Co at 2.43 to 2.53, Br66 2.54", "Co65": "Co59 2.27, Co54 2.27, Co55 2.30", "Br66": "Co51 2.54, Co56 2.54, Co55 2.57"}, "bader_charges_e": {"Co51": 0.08, "Co56": 0.08, "Co65": 0.18, "Br66": -0.5}, "moments_muB": {"cell": 117.61, "Co51": 1.79, "Co56": 1.79, "Co65": 2.26, "Br66": 0.1}, "work_function_eV": 4.49, "dipole_e_Å": 0.31, "other_bonds_since_the_reactants": "Co55–Co65 formed, and Co58–Co65 parted"}, {"state": "the path's end", "is": "a minimum", "energy_eV": 0.12, "lengths_Å": {"Co65–Br66": 2.69, "Co51–Br66": 2.61, "Co56–Br66": 2.61}, "bonded_neighbours_Å": {"Co51": "9 Co at 2.43 to 2.52, Br66 2.61", "Co56": "9 Co at 2.43 to 2.52, Br66 2.61", "Co65": "Co55 2.25, Co54 2.30, Co59 2.31, Br66 2.69", "Br66": "Co51 2.61, Co56 2.61, Co55 2.62, Co65 2.69"}, "bader_charges_e": {"Co51": 0.08, "Co56": 0.07, "Br66": -0.5}, "moments_muB": {"cell": 117.58, "Co51": 1.8, "Co56": 1.8, "Co65": 2.23, "Br66": 0.1}, "work_function_eV": 4.52, "other_bonds_since_the_reactants": "Co55–Co65 formed, and Co58–Co65 parted"}, {"state": "the surface after the step", "is": "a minimum", "bonded_neighbours_Å": {"Co51": "9 Co at 2.39 to 2.46", "Co56": "9 Co at 2.39 to 2.46"}, "bader_charges_e": {"Co51": -0.02, "Co56": -0.02}, "moments_muB": {"cell": 114.57, "Co51": 1.8, "Co56": 1.8}, "work_function_eV": 5.11, "cell's_moment_by_method_muB": {"r²SCAN+rVV10": 114.6, "rev-vdW-DF2": 106.6, "RPBE": 107.5}, "dipole_e_Å": 0.02}, {"state": "the leaving gas", "is": "a molecule of CoBr", "lengths_Å": {"Co65–Br66": 2.19}, "bonded_neighbours_Å": {"Co65": "Br66 2.19", "Br66": "Co65 2.19"}, "bader_charges_e": {"Co65": 0.5, "Br66": -0.5}, "moments_muB": {"molecule": 2.0, "Co65": 1.94}, "homo_lumo_gap_eV": {"r²SCAN+rVV10": 1.5}}]}, "structures": {"about": "Positions in Å of the reacting groups and the atoms that hold them, with the vacuum along +z. The minima and saddles are r²SCAN+rVV10's. The slab is periodic in its plane, so two bonded atoms may be printed a cell apart.", "the path's start": "Co51 -1.27 4.95 12.06; Co54 2.43 2.81 11.99; Co55 1.30 4.94 12.12; Co56 0.00 7.16 12.05; Co58 4.96 2.83 12.01; Co59 3.71 5.03 11.99; Co65 3.66 3.58 13.71; Br66 -0.07 5.73 14.07", "the saddle": "Co51 -1.26 4.96 12.06; Co54 2.48 2.79 12.00; Co55 1.24 4.98 12.02; Co56 0.00 7.15 12.06; Co58 4.91 2.85 12.04; Co59 3.75 5.00 12.00; Co65 2.54 4.22 13.75; Br66 -0.01 5.69 14.15", "the path's end": "Co51 -1.26 4.96 12.07; Co54 2.48 2.80 12.02; Co55 1.21 4.99 11.94; Co56 0.00 7.14 12.07; Co58 4.92 2.85 12.03; Co59 3.74 4.99 12.02; Co65 2.37 4.32 13.75; Br66 0.08 5.65 14.20"}, "run_times": ["search for an adatom's site with the learned potential PET-OMat and D3(BJ), 2 runs (66 atoms): 137 to 301 s each on 16 vCPUs (AMD EPYC).", "r²SCAN+rVV10 relaxation, with the learned potential PET-OMat choosing the steps, 8 runs (64 to 66 atoms): 375 to 1,015 s each on 16 vCPUs (AMD EPYC, Intel Xeon).", "r²SCAN+rVV10 single point, with a search for lower electronic states, 11 runs (64 to 66 atoms): 261 to 537 s each on 16 vCPUs (AMD EPYC, Intel Xeon).", "r²SCAN+rVV10 relaxations of a molecule in the DFT code, from several shapes and spins (2 atoms): 681 s on 8 vCPUs (AMD EPYC).", "search for the step's paths with the learned potential PET-OMat and D3(BJ) (66 atoms): 207 s on 16 vCPUs (AMD EPYC).", "starts for a second search with the learned potential PET-OMat and D3(BJ) (66 atoms): 185 s on 8 vCPUs (AMD EPYC).", "searches for saddles and their ends with a learned potential, and not DFT, 6 runs (66 atoms): 16 to 41 s each on one shared H100.", "single points on a second search's paths with the learned potential PET-OMat and D3(BJ) (66 atoms): 24 s on 4 vCPUs (AMD EPYC).", "r²SCAN+rVV10 search for saddles and their ends in the DFT code, with the learned potential PET-OMat choosing the steps (66 atoms): 1,983 s on 16 vCPUs (AMD EPYC).", "r²SCAN+rVV10 relaxation of a molecule in the DFT code, with the learned potential PET-MAD choosing the steps, 2 runs (2 atoms): 152 to 1,064 s each on 8 vCPUs (Intel Xeon).", "r²SCAN+rVV10 single point of a molecule in the DFT code, with a search for lower electronic states, 2 runs (2 atoms): 72 to 131 s each on 8 vCPUs (AMD EPYC, Intel Xeon).", "rev-vdW-DF2 single point of a molecule in the DFT code, with a search for lower electronic states (2 atoms): 27 s on 8 vCPUs (AMD EPYC).", "RPBE single point of a molecule in the DFT code, with a search for lower electronic states (2 atoms): 24 s on 8 vCPUs (AMD EPYC).", "rev-vdW-DF2 single point, with a search for lower electronic states, 2 runs (66 atoms): 138 to 281 s each on 16 vCPUs (AMD EPYC, Intel Xeon).", "RPBE single point, with a search for lower electronic states, 2 runs (66 atoms): 126 to 161 s each on 16 vCPUs (AMD EPYC).", "rev-vdW-DF2 single points on 3 structures in the DFT code, with a search for lower electronic states (66 atoms): 655 s on 16 vCPUs (Intel Xeon).", "RPBE single points on 3 structures in the DFT code, with a search for lower electronic states (66 atoms): 760 s on 16 vCPUs (Intel Xeon).", "r²SCAN+rVV10 force constants by finite differences in the DFT code, 4 runs (64 to 66 atoms): 1,217 to 3,157 s each on 16 vCPUs (AMD EPYC).", "r²SCAN+rVV10 force constants by finite differences in the DFT code (2 atoms): 120 s on 8 vCPUs (AMD EPYC).", "relaxations with a learned potential, and not DFT (66 atoms): 1 s on one shared H100.", "r²SCAN+rVV10 rough relaxation of a proposed saddle across its mode in the DFT code, with the learned potential PET-OMat choosing the steps, 2 runs (66 atoms): 594 to 853 s each on 16 vCPUs (AMD EPYC 9755)."]}